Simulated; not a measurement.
{"formula": "Sc3GaTe6", "space_group": "Cmc2_1", "property": "point defect", "of": {"defect": "N on Te's site", "site": ["Te", "8b", 0.1648, 0.039, 0.3017]}, "method": {"name": "r²SCAN+rVV10 supercell at one k-point, searched from several starting structures in PBEsol, corrected for its size, and set against HSE06's band edges", "program": "VASP 6.6.1, with our DFT code for the band edges and the permittivity, and pydefect 0.10.1 for the correction", "known_error": "Twenty-four acceptors' levels were 0.26 eV from measured ones on average, and mostly too deep; formation energies were 0.5 eV off for Schottky and Frenkel pairs, nearly all in halides, and a like calculation of neutral oxygen vacancies was 0.8 eV off."}, "notes": ["Only the nearest neighbours are listed, so longer bonds may be left out.", "The remaining notes are on the crystal's structure and ground state.", "Without spin–orbit coupling, a narrow gap in r²SCAN+rVV10 of a compound of Sb, Te, Hg or Tl can be too wide as well as too narrow."], "caution": "Some of these results are doubtful; see the notes after them.", "values": {"host_band_gap_eV": 1.05, "stable_charges": [1, -1], "transition_levels": [{"charges": "+1/-1", "above_valence_band_eV": 0.29, "below_conduction_band_eV": 0.76}], "formation_energy_with_fermi_level_at_valence_band_top_eV": {"+1": 1.5, "-1": 2.08}, "formation_energy_with_fermi_level_in_mid_gap_eV": 1.55, "growth_for_these_energies": {"favours_the_defect": "most", "chemical_potentials_from_elements_at_0_K_eV": {"N": -1.03, "Te": -0.08}, "in_equilibrium_with": ["the phases into which the crystal would decompose, in its place", "N₂ gas at 1000 K and 1 bar", "solid ScGaTe₃ (structure by analogy)", "solid ScN from the Materials Project"]}}, "structure": {"cell": {"a": 11.577, "b": 14.314, "c": 6.951}, "sites": [["Sc", "4a", 0, 0.0924, 0], ["Sc", "8b", 0.1815, 0.4036, 0.11], ["Ga", "4a", 0, 0.2938, 0.6392], ["Te", "4a", 0, 0.2793, 0.267], ["Te", "4a", 0, 0.462, 0.7975], ["Te", "8b", 0.1648, 0.039, 0.3017], ["Te", "8b", 0.1721, 0.225, 0.8374]], "relaxed_in": "r²SCAN+rVV10", "starting_structure": "a calculated one from the Alexandria database"}, "ground_state": {"method": "r²SCAN+rVV10", "program": "our DFT code", "energy_above_hull_meV_per_atom": 108, "magnetic_order": "none"}, "notes_on_the_results": {"notes": ["Charges from +1 to −1 were calculated, in a supercell of 60 atoms whose images lie 11.5 Å apart. There, at one mean-value k-point, away from Γ, VASP relaxed nine defect structures with PBEsol, and then, with r²SCAN+rVV10, the best at each charge that the defect held. A relaxation stops, often at its first step in the second functional, once it is predicted to gain under 4 meV more in the first or 8 meV in the second, and that gain is counted. One that runs out of steps may have up to 50 meV left. The size correction (after Kumagai and Oba) uses a static permittivity of 18 to 20 by axis. Of three sites it is on the one that is lowest at a charge of −1, by 0.36 and 0.56 eV in PBEsol. Its other charges were started only there, and on another site its levels may differ. Of the four sites that Te has, only three were calculated.", "Aligned by the mean electrostatic potential, HSE06's valence-band top lies 0.17 eV below r²SCAN+rVV10's, and its conduction-band bottom 0.23 eV above r²SCAN+rVV10's, whose gap is 0.65 eV with the supercell's settings. These values leave out spin–orbit coupling, which narrows the ground state's gap by 0.07 eV. Unless it is said below, a deep level stays put while those edges move, so its depth changes by that edge's shift.", "The level (+1/−1) takes more than one electron at once (negative U), and there the charge 0 lies 0.27 eV higher by a hydrogen-like estimate.", "At a charge of −1, it has 4 Sc at 2.07 to 2.27 Å, where Te had 4 Sc at 2.90 to 3.01 Å, and lies 0.3 Å off the site, and 2 Sc atoms have moved 0.9 to 1.0 Å towards the defect's site. At a charge of +1, it has 3 Sc at 1.98 to 2.04 Å, where Te had 4 Sc at 2.90 to 3.01 Å, and lies 0.8 Å off the site, and one Sc atom has moved 1.4 Å towards the defect's site.", "These energies put the crystal 108 meV per atom above its competing phases of other formulas, so it is taken as level with them, which narrows the chemical potentials' range or fixes them.", "N₂ is taken as no richer than at 1000 K and 1 bar, and all else is at 0 K. No growth is in equilibrium with so unstable a crystal. Its own atoms' chemical potentials are on average 0.11 eV higher than those that are used, and one element's may be several times that, which would shift the formation energies, but not the levels."]}, "run_times": {"this_property": ["Our DFT code, r²SCAN single point, 2 runs (20 atoms): 39 s (16 k-points) and 1.7 min (64 k-points) on 4 vCPUs (Intel Xeon).", "Our DFT code, r²SCAN single point with band energies, 2 runs (20 atoms, 48 k-points): 62 s (bands at 20 k-points) and 2.0 min (bands at 67 k-points) on 16 vCPUs (AMD EPYC).", "Our DFT code, r²SCAN single point with band energies, 2 runs (20 atoms): 1.7 min (54 k-points, bands at 4 k-points) and 2.2 min (48 k-points, bands at 7 k-points) on 4 vCPUs (Intel Xeon).", "Our DFT code, HSE06 single point with band energies (20 atoms, 36 k-points, bands at 3 k-points): 5.1 min on 32 vCPUs (Intel Xeon).", "Our DFT code, r²SCAN DFPT Γ-point phonons, permittivity and Born charges with their ground state (20 atoms, 64 k-points, 240-point k-mesh for the field's response in a reduced basis): 1.9 h on 16 vCPUs (AMD EPYC).", "pydefect, finite-size charge corrections, 8 runs: 2 to 3 s each on 4 vCPUs (AMD EPYC), summing to 22 s.", "Its runs, timed or not, include those on the perfect crystal, and any on an element, but not those behind its hull of competing phases."]}}